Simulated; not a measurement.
{"formula": "Y3PdPt2InSn2", "space_group": "Amm2", "property": "Bader charges", "method": {"name": "r²SCAN, with Bader's analysis of the density", "program": "our DFT code", "known_error": "In our tests on over 100 crystals, our DFT code's and VASP's mean charges of an element differed by 0.01 e in the median, and by about 0.3 e at most, in perchlorates, where our DFT code's match a calculation with all the electrons."}, "notes": ["A Bader charge is not an oxidation state: in a salt it's usually smaller, and in an alloy it also counts how the atoms share the space.", "Our own script averages the atoms' charges, and gives any maximum of the density on a bond between two like atoms of a non-metal or metalloid to those atoms.", "Electrons between the atoms, as in an electride, count as an atom's unless the density has a maximum there.", "The values leave out spin–orbit coupling."], "structure": {"cell": {"a": 3.87, "b": 13.22, "c": 7.596}, "sites": [["Y", "2a", 0, 0, 0], ["Y", "4d", 0, 0.2028, 0.3828], ["Pd", "2a", 0, 0, 0.5953], ["Pt", "4e", 0.5, 0.1669, 0.0876], ["In", "2b", 0.5, 0, 0.3295], ["Sn", "4e", 0.5, 0.1302, 0.7171]], "relaxed_in": "r²SCAN", "starting_structure": "a calculated one from the Open Quantum Materials Database"}, "values": {"mean_charges_e": {"Y": 1.74, "Pd": -1.15, "Pt": -1.86, "In": -0.05, "Sn": -0.14}, "mean_basin_volumes_Å3": {"Y": 15.2, "Pd": 21.8, "Pt": 28.5, "In": 22.2, "Sn": 23.8}}, "ground_state": {"method": "r²SCAN", "program": "our DFT code", "energy_above_hull_meV_per_atom": 0, "magnetic_order": "none"}, "run_times": {"this_property": ["Our DFT code, r²SCAN single point with Bader charges (9 atoms, 480 k-points): 58 s on 4 vCPUs (AMD EPYC)."]}}